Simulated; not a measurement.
{"material": "amorphous Al₈₅Y₁₅ oxide", "nominal_atomic_percent": {"Al": 34.0, "O": 60.0, "Y": 6.0}, "how_its_cells_were_made": "The learned potential PET-MAD-S 1.6 cooled 6 melts of about 100 atoms (starting temperature 3200 to 3600 K) at 70 to 78 K/ps, with its pressure corrected to DFT's, to 45% of their starting temperature, and then to 300 K in a few ps. VASP, in r²SCAN+rVV10 without spin, then relaxed each glass's atoms and volume at 0 K. Springs kept the hot anions from pairing. So fast a quench leaves more disorder than a real glass has, and the composition may really crystallise or unmix.", "cell": "Number 3 of 6. One cell's values scatter about the glass's.", "atoms_in_the_cell": {"Al": 34, "O": 60, "Y": 6}, "structure": {"method": "A learned potential's quench, last relaxed in r²SCAN+rVV10 by our DFT code.", "cubic_cell_side_angstrom": 10.371, "positions_angstrom": {"Al": [[0.66, 10.21, 6.86], [6.89, 0.99, 3.1], [1.18, 1.47, 3.1], [1.87, 2.75, 5.71], [3.91, 5.21, 1.53], [8.49, 3.82, 9.13], [6.15, 1.19, 8.08], [5.75, 7.99, 8.54], [2.8, 8.35, 6.68], [4.16, 8.3, 3.72], [9.06, 0.08, 4.37], [6.2, 7.08, 2.54], [5.44, 5.65, 5.0], [2.74, 8.19, 1.49], [0.92, 5.73, 6.2], [5.12, 10.34, 5.66], [3.68, 10.19, 8.76], [9.08, 5.91, 1.92], [7.48, 4.13, 3.46], [8.26, 5.62, 6.2], [1.3, 5.85, 0.2], [8.55, 8.9, 1.56], [1.85, 0.86, 0.7], [6.62, 5.57, 0.06], [8.27, 9.6, 7.17], [5.62, 9.45, 0.95], [4.17, 2.69, 9.72], [4.74, 3.32, 6.56], [9.09, 0.74, 9.54], [9.6, 3.01, 1.14], [6.68, 2.26, 0.68], [1.34, 4.66, 3.24], [0.67, 9.16, 9.57], [7.13, 8.27, 5.06]], "O": [[4.7, 6.58, 3.73], [2.89, 6.54, 0.8], [4.29, 7.92, 7.62], [2.73, 1.15, 2.32], [2.41, 8.08, 3.2], [8.96, 4.05, 2.36], [9.28, 9.46, 0.05], [7.55, 5.96, 2.97], [3.58, 2.68, 5.38], [0.58, 5.42, 1.77], [5.42, 0.9, 4.19], [8.09, 1.6, 4.32], [8.4, 4.32, 5.07], [6.66, 2.76, 2.41], [3.94, 9.07, 5.32], [0.88, 5.82, 4.45], [6.05, 0.67, 1.48], [0.61, 2.02, 1.51], [8.17, 4.96, 7.85], [6.29, 2.47, 6.87], [1.4, 1.46, 6.8], [5.52, 5.87, 1.39], [5.68, 1.82, 9.61], [0.55, 0.79, 9.61], [7.04, 3.87, 10.17], [6.73, 9.69, 6.09], [1.87, 9.41, 0.59], [5.69, 6.35, 9.17], [4.28, 3.61, 0.8], [3.07, 1.28, 9.78], [9.54, 7.63, 2.27], [9.94, 9.23, 8.01], [4.7, 5.07, 6.45], [4.67, 0.45, 7.39], [2.06, 4.72, 9.47], [6.9, 8.25, 1.21], [3.87, 3.36, 8.14], [0.33, 0.11, 3.74], [1.35, 8.98, 5.84], [0.65, 7.3, 9.75], [9.97, 4.0, 10.08], [8.19, 10.12, 2.77], [8.43, 1.82, 0.45], [2.23, 6.66, 6.85], [9.38, 0.42, 6.2], [3.02, 4.49, 2.86], [6.1, 8.5, 3.7], [9.75, 6.48, 6.6], [6.88, 6.6, 5.64], [7.68, 0.41, 8.41], [9.21, 2.4, 8.31], [2.18, 9.44, 8.2], [7.43, 8.18, 8.01], [5.84, 4.12, 4.29], [8.81, 8.7, 5.0], [1.15, 2.96, 4.07], [4.37, 8.7, 1.89], [8.31, 6.12, 0.26], [5.06, 9.34, 9.63], [1.15, 4.05, 6.68]], "Y": [[4.36, 2.62, 3.18], [0.46, 8.04, 4.09], [3.66, 5.74, 8.24], [1.1, 2.88, 8.63], [8.41, 2.5, 6.23], [9.1, 7.02, 8.75]]}}, "density": {"method": "The volume that VASP's r²SCAN+rVV10 gave after the learned potential's quench.", "known_error": "It was 4% from the measured density (root mean square) in 45 oxide glasses and dense films.", "g_per_cm3": 3.59}, "thermal_conductivity": {"method": "Calculated by the harmonic theory of Allen and Feldman, in r²SCAN+rVV10 without spin, by our plane-wave PAW DFT code. That relaxed the cell's atoms again at its volume, to 0.003 eV/Å, and found its force constants by perturbation theory, at 500 eV and Γ. They were interpolated to 4×4×4 wavevectors, with the long-ranged forces of the Born charges. A mode's diffusivity sums its couplings to the others by the heat flux, and we gave that sum's delta function a Gaussian's standard deviation of 1.5 meV, which is four spacings of the lower half of the modes. The modes have Bose–Einstein statistics, and the structure is frozen at every temperature. Anharmonicity, the long free paths of sound waves, any electrons' heat and a film's interfaces are left out.", "known_error": "It usually reads low, and it failed its check on films. For about 55 bulk oxide glasses at room temperature, it gave a median 0.8 of the measured value, and 0.65 to 1.1 for eight in ten. About a quarter of those were measured as diffusivities, which we multiplied by our own heat capacities. For 19 oxide and nitride films the median was 0.8 too, but that range was 0.5 to 1.6, and it predicted the changes between one laboratory's films no better than assuming none. In–Zn and In–Ga–Zn oxides read 0.45 to 0.75, and no oxide of Hf or Zr could be checked. Other temperatures are nearly unchecked, and the cold values can be much lower still, as Si₃N₄'s was at 100 K.", "at_300_k_w_per_m_k": 1.33, "along_x_y_and_z_at_300_k_w_per_m_k": [1.25, 1.33, 1.4], "by_temperature_w_per_m_k": {"100 K": 0.515, "150 K": 0.811, "200 K": 1.04, "250 K": 1.2, "300 K": 1.33, "400 K": 1.49, "500 K": 1.58, "600 K": 1.63}}, "dielectric_response": {"method": "Perturbation theory in r²SCAN+rVV10 by our DFT code, on a shifted 2×2×2 mesh, with the ions' part from the harmonic modes at Γ. One soft mode can dominate that part in a cell.", "known_error": "These weren't themselves checked against measurements. In 356 oxide cells both constants were a median 2% above those of a method in VASP, whose static constant erred by about 25% against measured oxides. That one was 1.6 to 1.8 times too high for five of nine films with much La or Zr, and only 0.4 to 0.6 of the four highest measured constants, those of Nb₂O₅, SrTa₂O₆, LaLuO₃ and a bismuth borate.", "electronic_dielectric_constant": 3.01, "static_dielectric_constant": 9.25, "mean_born_charges_e": {"Al": 2.77, "O": -1.93, "Y": 3.62}}, "run_times": ["r²SCAN+rVV10 relaxation, perturbation theory with a field and Allen–Feldman sums in our DFT code (100 atoms): 326 s on 16 vCPUs (AMD EPYC)."]}